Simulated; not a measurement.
{"formula": "Mn2Mo3O8", "space_group": "P6_3mc", "property": "an insulator's band gap by Slater's half-occupation idea, a semilocal stand-in for GW", "method": {"name": "the DFT-1/2 method, starting from the crystal as relaxed in r²SCAN+U (U = 1.7 eV on Mn and 2.7 eV on Mo)", "program": "VASP 6.6.1; Quantum ESPRESSO 7.5 for the free atoms' tabulated potentials", "run_in": "PBEsol-1/2", "in_general": "Ferreira, Marques and Teles's method (2008) adds to PBEsol the change in an atom's potential on losing half an electron, cut off to give the widest gap. It is self-consistent, without spin–orbit coupling. Quantum ESPRESSO's atomic code gives that change in the potential, and VASP the levels. Our own scripts trim the change, add it to the PAW data, choose the shells and radii, and find the band edges.", "caveats": ["Its base functional and its rule for d shells were kept here partly because the alternatives overshot measured gaps further, and this crystal may have been among those compared."]}, "caution": "Some of these results are doubtful; see the notes after them.", "structure": {"cell": {"a": 5.799, "c": 10.303}, "sites": [["Mn", "2b", "1/3", "2/3", 0], ["Mn", "2b", "1/3", "2/3", 0.4381], ["Mo", "6c", 0.1453, 0.8547, 0.7021], ["O", "2a", 0, 0, 0.0637], ["O", "2b", "1/3", "2/3", 0.8031], ["O", "6c", 0.1644, 0.8356, 0.3159], ["O", "6c", 0.4876, 0.5124, 0.5929]], "relaxed_in": "r²SCAN+U (U = 1.7 eV on Mn and 2.7 eV on Mo)", "starting_structure": "a measured one from the Crystallography Open Database"}, "values": {"band_gap_in_PBEsol-1/2_in_eV": 1.54, "excess_of_the_least_direct_gap_over_the_band_gap_in_PBEsol-1/2_in_eV": 0}, "notes_on_the_results": {"notes": ["Band gap in PBEsol-1/2, by VASP, on the structure and in the magnetic order that r²SCAN+U gave: 1.54 eV, direct, at L.", "In plain PBEsol, the valence top's projection on the atoms' orbitals is 59% Mn d, 22% O p and 16% Mo d. Mo 4d and O 2p each held at least a quarter of the top at a later stage, once another shell had been corrected. Half an electron was taken from each of Mn 3d, Mo 4d and O 2p.", "The radii were scanned on a coarser k-mesh, where plain PBEsol gives a gap of 0.96 eV. Each shell was scanned with the other kept shells corrected. With Mn 3d's potential cut off at 1.14, 1.33 and 1.56 Å, the gap is 1.53, 1.55 and 1.52 eV, against 0.65 without it, so 1.31 Å was taken, at the peak of a curve through those. With Mo 4d's potential cut off at 1.69, 1.98 and 2.32 Å, the gap is 1.48, 1.55 and 1.51 eV, against 1.43 without it, so 2.02 Å was taken, at the peak of a curve through those. With O 2p's potential cut off at 0.97, 1.14 and 1.33 Å, the gap is 1.54, 1.55 and 1.54 eV, against 1.24 without it, so 1.12 Å was taken, at the peak of a curve through those.", "With the correction, the projection is 40% Mn d, 34% Mo d and 24% O p at the valence top, and 62% Mo d and 29% O p at the conduction bottom.", "The method is poor for magnets. In our tests the gaps of Fe₂O₃, MnO and NiO lay 0.6, 1.6 and 3.3 eV under the measured ones, Cr₂O₃'s wasn't widened, and CoO's and EuO's stayed closed. Both spins have the same correction here, but Doumont, Tran and Blaha (2019) did little better on the first five with one that depends on the spin.", "Band gap in r²SCAN+U itself, by our DFT code in the ground state: 1.98 eV, direct, at M.", "Moments within atomic spheres in PBEsol-1/2: Mn 4.04 to 4.18 μB (r²SCAN+U has 4.03 to 4.17)."], "on_the_method": {"caveats": ["The method is poor for magnets. In our tests the gaps of Fe₂O₃, MnO and NiO lay 0.6, 1.6 and 3.3 eV under the measured ones, Cr₂O₃'s wasn't widened, and CoO's and EuO's stayed closed. Both spins have the same correction here, but Doumont, Tran and Blaha (2019) did little better on the first five with one that depends on the spin."]}}, "run_times": {"this_calculation": ["VASP, PBEsol-1/2 ground state and band-edge search, with the coarser runs that choose the correction (26 atoms, 48 k-points, spin-polarised): 92 min on 16 vCPUs (AMD EPYC)."]}}